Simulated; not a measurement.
{"formula": "Ca2Ta2O7", "space_group": "C2/m", "property": "point defect", "of": {"defect": "Ta on Ca's site"}, "method": {"name": "DD-RSH-CAM supercell at one k-point, with the atoms held where r²SCAN left them after a search in PBEsol, and corrected for its size", "program": "VASP 6.6.1, with our DFT code for the band gap and the permittivities, and pydefect 0.10.1 for the correction"}, "notes": ["Charges from +3 to −1 were calculated, in a supercell of 66 atoms whose images lie 9.7 Å apart. There, at one mean-value k-point, away from Γ, VASP relaxed 23 defect structures with PBEsol, and then, with r²SCAN, the best at each charge that the defect held. A relaxation stops, often at its first step in the second functional, once it is predicted to gain under 4 meV more in the first or 8 meV in the second, and that gain is counted. One that runs out of steps may have up to 50 meV left. The size correction (after Kumagai and Oba) uses a static permittivity of 6.7 to 14.2 by axis.", "VASP then ran DD-RSH-CAM on five of the defect's structures and on the perfect cell, with the atoms held. Those are the states that were stable in r²SCAN or might become so, with any other spin that lay lowest in PBEsol but that neither of the two could hold, and the hybrid hasn't tested any other charge. The valence-band top is the perfect cell's highest level, moved by r²SCAN's step from its k-point to the true top, and the gap of 8.4 eV is DD-RSH-CAM's by our DFT code. These values leave out spin–orbit coupling, which narrows the ground state's gap by 0.05 eV. DD-RSH-CAM's share of exact exchange falls from 100% at short range to 31% at long range, which is the inverse of the crystal's electronic permittivity, and is half way between at 0.4 Å. Where a band edge is made of d levels whose shell isn't full, DD-RSH-CAM's gap can be far too wide: by 1 to 3 eV in the monoxides from MnO to NiO (Liu et al., 2020, J. Phys.: Condens. Matter 32, 015502). In our tests it is 0.7 eV too wide in TiO₂, whose shell is empty, and in LiCoO₂, whose cobalt has no moment, it is 6.5 eV where HSE06 gives 4.2.", "Where Ta has a partly filled d or f shell, its levels are less sure, since its structures and spins come from semilocal functionals, and a hybrid too can misplace such a shell.", "Each charge's spin was chosen at a k-point that splits degenerate levels, and in PBEsol unless another came close there, so a higher one may be the true one. Only the nearest neighbours are listed, so longer bonds may be left out.", "The remaining notes are on the crystal's structure and ground state.", "In a wide-gap oxide of Ti, V, Nb, Ta, Mo or W, the gap in r²SCAN is typically 0 to 15% below the measured edge of absorption, by our tests."], "caution": "Some of these results are doubtful; see the notes after them.", "structure": {"cell": {"a": 6.709, "b": 9.698, "c": 5.514, "beta": 100.68}, "sites": [["Ca", "4g", 0, 0.3122, 0], ["Ta", "4i", 0.255, 0, 0.3906], ["O", "2c", 0, 0, 0.5], ["O", "4i", 0.4345, 0, 0.707], ["O", "8j", 0.2265, 0.1588, 0.2055]], "relaxed_in": "r²SCAN", "starting_structure": "a calculated one from the Alexandria database"}, "values": {"host_band_gap_eV": 8.38, "stable_charges": [3, 2, 0, -1], "further_charges_may_be_stable": true, "transition_levels": [{"charges": "+3/+2", "above_valence_band_eV": 4.92, "below_conduction_band_eV": 3.46}, {"charges": "+2/0", "above_valence_band_eV": 6.59, "below_conduction_band_eV": 1.79}, {"charges": "0/-1", "above_valence_band_eV": 6.9, "below_conduction_band_eV": 1.47}]}, "ground_state": {"method": "r²SCAN", "program": "our DFT code", "energy_above_hull_meV_per_atom": 58, "magnetic_order": "none"}, "notes_on_the_results": {"notes": ["As the Fermi level rises through the gap, the defect's charge goes from +3 to +2, then 0, then −1. (+3/+2) lies 4.92 eV above the valence-band top and 3.46 eV below the conduction-band bottom. (+2/0) lies 6.59 eV above the valence-band top and 1.79 eV below the conduction-band bottom. It takes more than one electron at once, but there the charge +1 lies 0.10 eV higher, so near that a negative U isn't shown. (0/−1) lies 6.90 eV above the valence-band top and 1.47 eV below the conduction-band bottom.", "Counting from the valence-band top, the study from r²SCAN's energies, in HSE06's gap of 6.2 eV, has (+3/+2) at 3.85 eV; (+2/+1) at 4.91 eV; (+1/0) at 4.98 eV; (0/−1) at 5.12 eV. That puts (+3/+2) 2.40 eV, (+2/+1) 1.34 eV, (+1/0) 1.27 eV and (0/−1) 1.13 eV below HSE06's conduction-band bottom.", "At a charge of +3, it has 6 O at 1.95 to 2.06 Å, where Ca had 6 O at 2.27 to 2.42 Å. At a charge of +2, with one unpaired electron and 91% of the atoms' spin on one Ta, it has 6 O at 2.01 to 2.19 Å, where Ca had 6 O at 2.27 to 2.42 Å. At a charge of 0, with one unpaired electron and 76% of the atoms' spin on one Ta, it has 6 O at 2.00 to 2.34 Å, where Ca had 6 O at 2.27 to 2.42 Å, and lies 0.4 Å off the site. At a charge of −1, it has 6 O at 1.98 to 2.37 Å, where Ca had 6 O at 2.27 to 2.42 Å, and lies 0.4 Å off the site.", "At a charge of +3, DD-RSH-CAM leaves a force of 1.2 eV/Å, net of any in the perfect cell, on an atom, so that state might gain up to some tenths of an eV by relaxing.", "The remaining notes are on the crystal's structure and ground state.", "The crystal lies 58 meV per atom above another structure of this formula, one built by analogy with a form of Ca₂Nb₂O₇, in space group P2_1.", "Another structure of this formula, a measured one (COD 1001177) in space group Fd-3m, lies 42 meV per atom below the crystal."], "on_the_method": {"known_error": "This sort of defect wasn't checked systematically, but donors' levels deeper than 0.1 eV were 0.4 eV from measured ones on average, and anion vacancies' 0.2 eV."}}, "run_times": {"this_property": ["Our DFT code, r²SCAN DFPT permittivity and Born charges with their ground state (11 atoms, 60 k-points, further k-points of its own for the field's response): 9 s on 16 vCPUs (AMD EPYC).", "Our DFT code, RPA@r²SCAN dielectric matrix at one q-point with its ground state (11 atoms, 3 k-points, 735 empty bands, 150 eV screening cutoff): 9 s on 16 vCPUs (AMD EPYC).", "Our DFT code, DD-RSH-CAM single point (11 atoms, 30 k-points): 27 s on 16 vCPUs (AMD EPYC).", "Our DFT code, DD-RSH-CAM's screened stand-in single point with band energies (11 atoms, 30 k-points, bands at 7 k-points): 97 s on 16 vCPUs (Intel Xeon).", "Our DFT code, r²SCAN single point (11 atoms, 60 k-points): 6 s on 4 vCPUs (AMD EPYC).", "Our DFT code, HSE06 single point with band energies (11 atoms, 30 k-points, bands at 7 k-points): 57 s on 16 vCPUs (AMD EPYC).", "Our DFT code, r²SCAN single point with band energies (11 atoms, 135 k-points, bands at 4 k-points): 7 s on 4 vCPUs (AMD EPYC).", "Our DFT code, r²SCAN DFPT Γ-point phonons, permittivity and Born charges with their ground state (11 atoms, 60 k-points, further k-points of its own for the field's response): 20 s on 16 vCPUs (AMD EPYC).", "pydefect, finite-size charge corrections, 26 runs: 2 to 3 s each on 4 vCPUs, summing to 68 s.", "Its runs, timed or not, include those on the perfect crystal, and the semilocal search for the defect's structures."]}}